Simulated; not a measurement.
{"formula": "La3In3Al", "space_group": "C2/m", "property": "Bader charges", "method": {"name": "r²SCAN, with Bader's analysis of the density", "program": "our DFT code", "known_error": "In our tests on over 100 crystals, our DFT code's and VASP's mean charges of an element differed by 0.01 e in the median, and by about 0.3 e at most, in perchlorates, where our DFT code's match a calculation with all the electrons."}, "notes": ["Sites are numbered by element in the order of the structure's list, and are given only where an element's atoms differ by 0.05 e or more.", "A Bader charge is not an oxidation state: in a salt it's usually smaller, and in an alloy it also counts how the atoms share the space.", "Our own script averages the atoms' charges, and gives any maximum of the density on a bond between two like atoms of a non-metal or metalloid to those atoms.", "Electrons between the atoms, as in an electride, count as an atom's unless the density has a maximum there.", "The remaining notes are on the crystal's structure and ground state.", "r²SCAN can give a metal moments that are too large, or that the real one lacks, and can choose the wrong order."], "structure": {"cell": {"a": 11.85, "b": 4.785, "c": 15.754, "beta": 109.55}, "sites": [["La", "4i", 0.0312, 0, 0.3829], ["La", "4i", 0.1001, 0, 0.9194], ["La", "4i", 0.2437, 0, 0.2274], ["In", "4i", 0.3597, 0, 0.46], ["In", "4i", 0.3868, 0, 0.925], ["In", "4i", 0.4655, 0, 0.7655], ["Al", "4i", 0.2596, 0, 0.6124]], "relaxed_in": "r²SCAN", "starting_structure": "a calculated one from the Alexandria database"}, "values": {"mean_charges_e": {"La": 1.29, "In": -1.25, "Al": -0.12}, "charges_of_unlike_sites_e": {"La1": 1.29, "La2": 1.32, "La3": 1.26, "In1": -1.03, "In2": -1.32, "In3": -1.39}, "mean_basin_volumes_Å3": {"La": 27.3, "In": 35.2, "Al": 22.9}}, "ground_state": {"method": "r²SCAN", "program": "our DFT code", "energy_above_hull_meV_per_atom": 23, "magnetic_order": "ferromagnetic"}, "run_times": {"this_property": ["Our DFT code, r²SCAN single point with Bader charges (14 atoms, 300 k-points, spin-polarised): 2.0 min on 16 vCPUs (AMD EPYC)."]}}